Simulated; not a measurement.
{"material": "amorphous Sb₅₅Te₄₅", "family": "selector and phase-change alloys", "design": {"base": "Sb", "second": "Te", "second_percent": 45, "third": null, "third_percent": 0, "fourth": null, "fourth_percent": 0}, "nominal_atomic_percent": {"Sb": 55.0, "Te": 45.0}, "method": "One cell of this glass, which learned potentials quenched from the melt and DFT then relaxed. One cell's values scatter about the glass's. The melts were cooled under a load, which was chosen to bring six trial glasses near their measured densities. So fast a quench leaves more disorder than a real glass has, and the composition may really crystallise or unmix. The cells were relaxed in r²SCAN+rVV10 at one k-point, without spin, first by VASP and then more tightly by our DFT code, which moved this cell's atoms by up to 0.06 Å. The density, the neighbours, the spectrum and HSE06's levels are our DFT code's, of the cells as it left them. The moduli, the formation energy and any dielectric constant are VASP's, of the cells as VASP had left them. A cell counts as relaxed if no force is over 0.15 eV/Å. A learned potential proposes how the ions follow a strain or a field, and directions in which it slides are pinned. That can leave one cell's modulus a fifth too high. The moduli are Voigt's averages, an upper bound. Neighbours are counted within 0.4 Å of the sum of their covalent radii but not across four-membered rings, and their means are over the atoms. The mean bond length averages each kind of bond's median. The formation energy is from the elements' crystals and molecules, whose runs had their own cutoff and k-meshes, with no correction. The electrons' responses are plain r²SCAN's. The spectrum is our DFT code's, of independent electrons on a 2×2×2 mesh, with the empty bands raised by HSE06's shift. Tauc's line is fitted where α is 100,000 to 400,000 per cm. The index is at 1550 nm, from that spectrum alone. The index leaves out the defects' absorption, below the Tauc gap or under 0.25 eV in r²SCAN. A nearly gapless cell's index can be a fifth from the others'. In plain r²SCAN this cell's gap is 0.31 eV at Γ, but 0.11 eV on the spectrum's mesh, so a gap at Γ overstates its band gap.", "check_against_measurements": {"summary": "Against measurements on chalcogenide films and glasses, this method's mean error, and its root-mean-square error in a change, were: density 3% low and 4% (32 cases, and 1 with no value); Young's modulus 14% low and 20% (32 cases); index 7% high and 11% (18 cases); dielectric constant κ 4% high and 24% (8 cases, and 2 with no value); Tauc gap 22% low and 29% (27 cases). Over amorphous materials of all sorts, they were 1% high and 2% for 50 bond lengths, and 1% high and 13% for 53 coordination numbers. Between like materials the Tauc gap did no better than predicting no change. There were too few cases to judge dielectric constant κ. No formation energy or thermal conductivity was compared. The check didn't have our DFT code's relaxation, spectra and levels, so the errors with those are untested.", "properties": {"density": {"bar": "met", "least_change_taken_as_resolved": "10%"}, "Young's modulus": {"bar": "missed, with an error in a change of 20%, against a bar of 13% and 44% for predicting no change", "least_change_taken_as_resolved": "22%"}, "refractive index": {"bar": "missed, with an error in a change of 11%, against a bar of 3.5% and 22% for predicting no change", "least_change_taken_as_resolved": "13%"}, "mean bond length": {"bar": "missed, with an error in a change of 2.7% among films, against a bar of 2% and 22% for predicting no change", "least_change_taken_as_resolved": "4%"}, "mean coordination number": {"bar": "missed, with an error in a change of 13% (15% among films), against a bar of 10% and 69% for predicting no change", "least_change_taken_as_resolved": "17%"}}, "failed": {"Tauc gap, between like materials": "an error in a change of 29%, against a bar of 9% and 24% for predicting no change"}}, "atoms_in_the_cell": {"Sb": 56, "Te": 46}, "density_g_per_cm3": 5.944, "youngs_modulus_gpa": null, "mean_coordination": 2.706, "mean_bond_length_angstrom": 2.885, "formation_energy_ev_per_atom": 0.04, "refractive_index": 5.319, "tauc_gap_ev": 0.46, "bulk_modulus_gpa": null, "shear_modulus_gpa": null, "hse06_gap_between_levels_at_gamma_ev": 0.456, "failures": ["It gave no response to a field. As VASP had left it, its gap in r²SCAN is under 0.25 eV, which is too narrow for a finite field."], "structure_from_the_learned_potential": {"cubic_cell_side_angstrom": 15.013, "positions_angstrom": {"Sb": [[14.771, 2.234, 4.754], [4.651, 14.586, 3.608], [2.569, 9.794, 14.782], [4.727, 12.022, 11.917], [3.491, 3.376, 5.224], [1.548, 3.524, 8.578], [3.424, 6.225, 13.004], [8.626, 1.435, 13.583], [6.637, 14.731, 9.906], [11.866, 3.589, 13.115], [0.957, 12.427, 6.148], [3.126, 10.446, 6.177], [4.177, 14.839, 11.502], [5.274, 8.262, 1.7], [13.893, 9.919, 10.934], [4.942, 8.625, 8.657], [11.102, 8.964, 1.66], [14.605, 4.054, 1.085], [14.206, 13.848, 2.31], [14.498, 12.239, 14.944], [7.431, 3.417, 4.938], [1.359, 0.555, 8.714], [10.075, 3.065, 0.384], [6.715, 5.757, 1.471], [3.088, 13.946, 0.822], [11.459, 8.939, 9.609], [12.107, 13.071, 13.314], [7.88, 2.333, 9.948], [4.892, 1.009, 7.997], [6.822, 11.438, 6.126], [1.29, 7.12, 9.238], [11.387, 6.258, 5.566], [8.621, 8.082, 8.359], [0.714, 9.927, 2.418], [13.459, 0.47, 8.173], [1.652, 12.536, 3.046], [2.968, 6.521, 1.989], [10.434, 12.071, 9.506], [10.541, 0.019, 4.236], [1.954, 11.173, 12.19], [11.693, 0.973, 1.669], [3.964, 2.207, 2.639], [12.282, 6.165, 9.567], [14.833, 3.713, 10.906], [1.286, 7.228, 14.661], [7.075, 3.559, 12.427], [7.972, 10.298, 12.128], [10.527, 1.62, 8.455], [9.015, 9.096, 3.655], [1.348, 12.424, 9.156], [10.341, 8.62, 12.231], [10.525, 6.134, 1.234], [13.708, 10.005, 4.508], [7.357, 14.629, 2.412], [8.477, 7.064, 14.405], [6.969, 14.109, 14.577]], "Te": [[7.653, 10.8, 9.279], [1.188, 1.464, 2.097], [7.244, 2.457, 2.191], [6.075, 3.626, 8.166], [10.361, 13.591, 0.523], [3.442, 6.663, 7.317], [6.69, 6.991, 10.205], [10.373, 2.47, 5.64], [8.833, 5.787, 3.923], [1.154, 4.76, 4.582], [5.286, 5.411, 4.483], [1.982, 3.293, 12.693], [3.047, 8.592, 11.005], [13.884, 6.68, 7.287], [2.043, 0.044, 5.896], [12.703, 3.621, 3.17], [14.252, 0.935, 11.015], [13.704, 3.232, 7.415], [1.317, 13.851, 13.51], [4.184, 12.424, 8.939], [13.252, 12.777, 10.11], [8.998, 11.86, 4.388], [5.058, 8.541, 13.885], [4.316, 4.584, 0.247], [8.461, 9.925, 0.483], [3.879, 3.439, 10.543], [0.375, 9.731, 8.264], [4.86, 11.242, 4.077], [13.107, 14.475, 5.273], [9.462, 14.146, 7.75], [12.32, 10.2, 13.567], [12.834, 6.022, 14.546], [13.98, 1.973, 14.321], [4.988, 11.983, 0.136], [13.268, 7.495, 3.28], [12.212, 11.712, 2.773], [10.757, 0.997, 11.785], [4.897, 1.003, 13.999], [10.749, 8.985, 5.986], [14.44, 7.068, 11.673], [9.34, 5.212, 12.108], [6.485, 0.134, 5.777], [9.826, 5.309, 7.91], [1.982, 8.442, 4.502], [6.716, 8.525, 6.152], [9.255, 12.846, 11.981]]}}, "structure_relaxed_by_dft": {"cubic_cell_side_angstrom": 15.247, "positions_angstrom": {"Sb": [[15.043, 2.295, 5.099], [4.772, 14.823, 3.657], [2.815, 9.867, 15.028], [4.676, 12.208, 11.962], [3.701, 3.341, 5.236], [1.631, 3.327, 8.615], [3.607, 6.255, 13.185], [8.91, 1.452, 14.11], [6.618, 14.915, 10.012], [12.148, 3.733, 13.419], [0.939, 12.527, 6.311], [3.071, 10.482, 6.218], [4.183, 15.042, 11.631], [5.63, 8.241, 1.703], [13.973, 10.033, 11.189], [5.094, 8.778, 8.842], [10.744, 9.575, 1.482], [0.119, 3.866, 1.513], [14.331, 13.866, 2.268], [14.546, 12.425, 15.053], [7.683, 3.638, 4.886], [1.193, 0.404, 8.816], [10.428, 3.287, 0.48], [6.982, 5.696, 1.284], [3.077, 14.023, 0.955], [11.546, 9.163, 9.776], [12.191, 13.441, 13.511], [8.033, 2.198, 10.303], [5.045, 1.059, 8.008], [6.754, 11.617, 6.254], [1.371, 7.418, 9.427], [11.753, 6.399, 5.517], [8.724, 8.214, 8.457], [0.714, 10.017, 2.361], [13.586, 0.527, 8.322], [1.571, 12.628, 3.08], [3.26, 6.533, 1.97], [10.48, 12.37, 9.68], [10.854, 0.147, 4.272], [2.02, 11.233, 12.551], [12.059, 1.155, 1.704], [4.071, 2.195, 2.621], [12.37, 6.351, 9.654], [15.139, 3.805, 10.845], [1.547, 7.27, 14.934], [7.113, 3.332, 12.815], [8.096, 10.551, 12.43], [10.65, 1.505, 8.551], [9.047, 9.279, 3.884], [1.223, 12.497, 9.267], [10.406, 8.826, 12.4], [10.66, 6.678, 0.952], [13.92, 10.012, 4.396], [7.428, 14.884, 2.401], [8.466, 6.978, 14.342], [7.016, 14.343, 14.821]], "Te": [[7.662, 10.837, 9.466], [1.245, 1.393, 2.391], [7.284, 2.468, 2.213], [6.461, 3.51, 8.306], [10.608, 14.048, 0.562], [3.448, 6.792, 7.568], [6.816, 7.053, 10.264], [10.637, 2.486, 5.857], [9.191, 5.814, 3.732], [1.365, 4.768, 4.758], [5.469, 5.475, 4.75], [2.066, 3.507, 12.68], [3.166, 8.766, 11.188], [14.035, 6.778, 7.411], [2.151, 15.07, 6.1], [13.161, 3.658, 3.338], [14.363, 1.136, 11.18], [13.886, 3.35, 7.583], [1.363, 13.936, 13.887], [4.061, 12.607, 9.118], [13.196, 13.132, 10.121], [8.968, 12.026, 4.572], [5.27, 8.632, 14.159], [4.511, 4.581, 0.151], [8.424, 10.624, 0.331], [3.945, 3.414, 10.55], [0.164, 9.81, 8.42], [4.81, 11.367, 4.198], [13.381, 14.794, 5.387], [9.544, 14.318, 7.801], [12.318, 10.439, 13.763], [12.87, 6.402, 14.466], [14.4, 2.28, 14.599], [5.04, 12.2, 0.224], [13.346, 7.524, 3.258], [12.335, 11.892, 2.924], [10.876, 1.067, 12.141], [4.984, 0.967, 14.094], [10.945, 9.082, 5.989], [14.718, 7.416, 12.08], [9.321, 5.156, 12.365], [6.577, 15.239, 5.815], [10.1, 5.446, 8.124], [2.003, 8.538, 4.429], [6.761, 8.667, 6.234], [9.25, 13.143, 12.165]]}}, "structure_as_vasp_had_left_it": {"cubic_cell_side_angstrom": 15.252, "positions_angstrom": {"Sb": [[15.046, 2.262, 5.086], [4.778, 14.807, 3.67], [2.812, 9.887, 15.039], [4.7, 12.218, 11.979], [3.703, 3.34, 5.216], [1.61, 3.355, 8.62], [3.579, 6.26, 13.215], [8.892, 1.465, 14.107], [6.651, 14.932, 10.028], [12.124, 3.732, 13.404], [0.942, 12.552, 6.305], [3.076, 10.499, 6.234], [4.191, 15.054, 11.631], [5.631, 8.277, 1.719], [13.995, 10.056, 11.175], [5.108, 8.774, 8.825], [10.767, 9.558, 1.488], [0.112, 3.846, 1.492], [14.334, 13.899, 2.276], [14.561, 12.434, 15.069], [7.678, 3.659, 4.937], [1.191, 0.427, 8.824], [10.415, 3.301, 0.481], [6.979, 5.715, 1.319], [3.088, 14.041, 0.948], [11.551, 9.153, 9.786], [12.215, 13.442, 13.497], [8.037, 2.238, 10.298], [5.046, 1.043, 8.023], [6.769, 11.613, 6.263], [1.386, 7.421, 9.429], [11.766, 6.392, 5.538], [8.748, 8.195, 8.451], [0.708, 10.031, 2.358], [13.582, 0.519, 8.321], [1.574, 12.647, 3.086], [3.245, 6.573, 2.001], [10.464, 12.338, 9.668], [10.837, 0.142, 4.266], [2.031, 11.233, 12.541], [12.06, 1.166, 1.698], [4.097, 2.175, 2.601], [12.414, 6.346, 9.687], [15.124, 3.794, 10.874], [1.516, 7.296, 14.966], [7.077, 3.341, 12.822], [8.113, 10.522, 12.457], [10.64, 1.508, 8.56], [9.055, 9.265, 3.888], [1.236, 12.525, 9.272], [10.436, 8.799, 12.427], [10.68, 6.656, 0.96], [13.913, 10.029, 4.396], [7.444, 14.884, 2.412], [8.471, 6.995, 14.371], [7.032, 14.359, 14.822]], "Te": [[7.664, 10.817, 9.471], [1.23, 1.373, 2.387], [7.256, 2.473, 2.258], [6.417, 3.53, 8.304], [10.619, 14.057, 0.534], [3.452, 6.792, 7.543], [6.824, 7.039, 10.257], [10.624, 2.486, 5.853], [9.201, 5.815, 3.753], [1.356, 4.752, 4.725], [5.452, 5.497, 4.732], [2.054, 3.503, 12.704], [3.198, 8.766, 11.19], [14.064, 6.772, 7.428], [2.146, 15.111, 6.088], [13.161, 3.664, 3.326], [14.367, 1.11, 11.185], [13.89, 3.349, 7.576], [1.372, 13.943, 13.879], [4.082, 12.636, 9.12], [13.202, 13.104, 10.071], [8.978, 12.026, 4.563], [5.266, 8.632, 14.17], [4.499, 4.595, 0.187], [8.44, 10.621, 0.334], [3.937, 3.438, 10.563], [0.187, 9.832, 8.423], [4.817, 11.371, 4.2], [13.368, 14.788, 5.386], [9.539, 14.316, 7.801], [12.351, 10.443, 13.768], [12.861, 6.407, 14.427], [14.366, 2.239, 14.596], [5.047, 12.206, 0.206], [13.362, 7.524, 3.266], [12.33, 11.895, 2.893], [10.839, 1.068, 12.115], [4.98, 0.981, 14.105], [10.959, 9.086, 6.003], [14.745, 7.414, 12.052], [9.302, 5.167, 12.38], [6.589, 15.221, 5.831], [10.128, 5.438, 8.142], [1.998, 8.551, 4.436], [6.775, 8.658, 6.218], [9.268, 13.118, 12.174]]}}, "notes_on_the_results": {"why_null": "Values of youngs_modulus_gpa, bulk_modulus_gpa and shear_modulus_gpa that aren't known to be sound are left out."}, "run_times": ["melt and quench on a learned NEP in LAMMPS, and an anneal on PET-MAD-S 1.6, 6 runs (98 to 102 atoms): 1,065 to 1,682 s each on 4 vCPUs (AMD EPYC, Intel Xeon).", "r²SCAN+rVV10 relaxation in our DFT code, 6 runs (98 to 102 atoms): 78 to 150 s each on 8 vCPUs (AMD EPYC).", "r²SCAN optical spectrum and HSE06 levels in our DFT code, 6 runs (98 to 102 atoms): 157 to 416 s each on 16 vCPUs (AMD EPYC, Intel Xeon)."]}